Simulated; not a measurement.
{"formula": "Pd4Cu5Au2", "space_group": "C2/m", "property": "Bader charges", "method": {"name": "r²SCAN, with Bader's analysis of the density", "program": "our DFT code", "known_error": "In our tests on over 100 crystals, our DFT code's and VASP's mean charges of an element differed by 0.01 e in the median, and by about 0.3 e at most, in perchlorates, where our DFT code's match a calculation with all the electrons."}, "notes": ["A Bader charge is not an oxidation state: in a salt it's usually smaller, and in an alloy it also counts how the atoms share the space.", "Our own script averages the atoms' charges, and gives any maximum of the density on a bond between two like atoms of a non-metal or metalloid to those atoms.", "Electrons between the atoms, as in an electride, count as an atom's unless the density has a maximum there.", "The values leave out spin–orbit coupling."], "values": {"mean_charges_e": {"Pd": -0.18, "Cu": 0.29, "Au": -0.37}, "mean_basin_volumes_Å3": {"Pd": 15.5, "Cu": 11.2, "Au": 17.7}}, "structure": {"cell": {"a": 13.482, "b": 3.877, "c": 6.165, "beta": 108.15}, "sites": [["Pd", "4i", 0.1776, 0, 0.9077], ["Pd", "4i", 0.3665, 0, 0.8234], ["Cu", "2a", 0, 0, 0], ["Cu", "4i", 0.273, 0, 0.3568], ["Cu", "4i", 0.4534, 0, 0.2737], ["Au", "4i", 0.0932, 0, 0.4496]], "relaxed_in": "r²SCAN", "starting_structure": "a calculated one from the Alexandria database"}, "ground_state": {"method": "r²SCAN", "program": "our DFT code", "energy_above_hull_meV_per_atom": 37, "magnetic_order": "none"}, "run_times": {"this_property": ["Our DFT code, r²SCAN single point with Bader charges (11 atoms, 640 k-points): 31 s on 16 vCPUs (AMD EPYC)."]}}